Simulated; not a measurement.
{"formula": "EuSe", "space_group": "Fm-3m", "property": "relaxed structure and ground state", "method": {"name": "rVV10", "program": "VASP 6.6.1", "in_general": "The crystal is relaxed with density functional theory in VASP, a plane-wave PAW code, using rVV10, a nonlocal van der Waals functional, with spin. DFT starts from a learned potential's guess (PET-MAD or PET-OMat) where that lies near the starting structure, and from the starting structure too where the guess goes far. A few collinear magnetic orders are tried wherever a moment survives, and the relaxation keeps the starting symmetry unless such an order lowers it. All this is at 0 K, for perfectly ordered crystals, without zero-point energy, spin–orbit coupling or a Hubbard U. VASP gives the energies, forces and stresses, and our own optimiser moves the atoms and the cell, with the stress corrected for the finite cutoff.", "caveats": ["The ground state's runs didn't search the filling of the open d or f shell, so a state of lower energy, perhaps with a gap, may have been missed."]}, "caution": "Some of these results are doubtful; see the notes after them.", "values": {"volume_Å3_per_atom": 28.55, "density_g_per_cm3": 6.72, "formation_energy_eV_per_atom": -2.049, "band_gap_eV": 0.0, "magnetic_order": "ferromagnetic", "net_spin_moment_μB_per_formula_unit": 6.97, "largest_atomic_spin_moment_μB": 6.75}, "structure": {"cell": {"a": 6.113}, "sites": [["Eu", "4a", 0, 0, 0], ["Se", "4b", 0.5, 0.5, 0.5]], "relaxed_in": "rVV10", "starting_structure": "a measured one from the Crystallography Open Database", "before_relaxation": {"space_group": "Fm-3m", "cell": {"a": 6.191}, "sites": [["Eu", "4a", 0, 0, 0], ["Se", "4b", 0.5, 0.5, 0.5]]}}, "measured": ["Measured at an unlisted temperature: a = 6.191 Å (Wyckoff, Crystal Structures, volume 1, 1963; COD 9008634). The relaxed volume is 3.7% smaller."], "notes_on_the_results": {"notes": ["Relaxed EuSe: space group Fm-3m, 2 atoms in the primitive cell, 28.55 Å³ per atom, 6.72 g/cm³", "Neighbours: Eu has 6 Se at 3.06 Å [EuSe₆ octahedron]. Se has 6 Eu at 3.06 Å.", "Formation energy: −2.049 eV per atom, from bcc Eu (space group Im-3m, antiferromagnetic in rVV10) and trigonal Se (space group P3_121).", "Magnetism: ferromagnetic, with a net moment of 6.97 μB per formula unit (μ₀M = 1.422 T). The pairs that Se bridges at over 140° are Eu–Se–Eu at 6.11 Å (180°). The moments within atomic spheres, whose radii are about 0.4 of each atom's shortest bond and so grow with it, are Eu 6.75, Se −0.05 μB.", "This is the lowest state found from five collinear starts. On the structure relaxed from parallel spins, rougher runs with fewer k-points give the states these energies in meV per Eu, by the share of Eu–Eu pairs that are opposed: parallel, 0; 1/4 at 4.32 Å and half at 6.11 Å, +9.3; 2/3 at 4.32 Å and none at 6.11 Å, +18.3; half at 4.32 Å and all at 6.11 Å, +23. With each relaxed and with the full k-points, the best other state of short period lies 18.8 meV per Eu higher. An order that turns over less often, as with two layers up and two down, or unevenly, as with one spin in four, lies closer to parallel spins, at +9.7 meV per Eu with the full k-points, but isn't counted as the best other state. The list leaves out further states, from +25 up.", "Band gap (rVV10): none, as the valence and conduction bands overlap, by at least 0.38 eV. The density of states at the Fermi level, averaged over about 0.1 eV, is 0.58 per eV per atom. Its spin polarisation is 81%, in favour of the majority spin. It isn't a half-metal: the minority spin has a gap of 1.98 eV, but the Fermi level lies 0.27 eV above it. But rVV10 puts europium's filled 4f states too high, which often closes a gap, and makes what is said of the two spins unreliable. The electrons here nearly fill whole bands, so the real crystal may well be a semiconductor."], "on_the_method": {"caveats": ["The density of states at the Fermi level, averaged over about 0.1 eV, is 0.58 per eV per atom. Its spin polarisation is 81%, in favour of the majority spin. It isn't a half-metal: the minority spin has a gap of 1.98 eV, but the Fermi level lies 0.27 eV above it. But rVV10 puts europium's filled 4f states too high, which often closes a gap, and makes what is said of the two spins unreliable."]}}, "run_times": {"this_calculation": ["VASP, rVV10 single point, 8 runs (spin-polarised): from 16 s (2 atoms, 5×5×5 k-mesh, light settings) to 3.1 min (8 atoms, 432 k-points) on 16 vCPUs, summing to 13 min.", "The learned potential PET-OMat, finite-difference Hessian to precondition DFT's relaxation, 3 runs: from 8 s (4 atoms) to 9 s (2 atoms) on 4 vCPUs (AMD EPYC), summing to 26 s.", "VASP, rVV10 relaxation, 3 runs (spin-polarised): from 52 s (2 atoms, 9×9×9 k-mesh, 2 steps) to 6.9 min (4 atoms, 864 k-points, 3 steps) on 16 vCPUs (AMD EPYC), summing to 10 min.", "VASP, rVV10 single point with band energies (2 atoms, 12×12×12 k-mesh, bands at 77 k-points, spin-polarised): 1.7 min on 16 vCPUs (AMD EPYC).", "Together these used 6.6 vCPU-hours."]}}